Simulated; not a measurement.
{"material": "amorphous Lu₀.₇Zr₀.₃O₁.₆₅ on monolayer MoSe₂", "family": "amorphous insulators on monolayer channels", "design": {"channel": "MoSe2", "host": "Lu", "guest": "Zr", "share": 0.3, "nitrogen": 0}, "what": "one periodic stack of amorphous Lu₀.₇Zr₀.₃O₁.₆₅ and monolayer MoSe₂, with two interfaces", "formula": "Lu30Mo12Zr13H8O75Se24", "method": "A stack is periodic, with one perfect trigonal prismatic sheet of 12 formula units between the two faces of a film of the insulator. The film was melted and quenched alone by the learned potential PET-MAD, with every mass set to 25 u, and four hydrogens on each face, which extra anions balance (two H₂O in an oxide). Restraints kept it within 21 Å, the anions apart, and each hydrogen on an anion near its face. That potential, with D3's dispersion, laid the sheet on the film and set the stack's height. Then r²SCAN+rVV10 relaxed its atoms for up to about eight steps at Γ, and r²SCAN at one other k-point lined up the sheet and the film's middle by the potentials at their atoms. The insulator's edges are medians over 6 cells of the glass alone, which PET-MAD quenched and r²SCAN relaxed. They are from PBE0 with 1/ε∞ of exact exchange, in one snapshot of PET-MAD's zero-point and 300 K vibrations. The sheet is cut from the 2H crystal, as r²SCAN+rVV10 relaxes that. Its edges are the free sheet's in HSE06, each moved as spin–orbit coupling moves r²SCAN's. The code is our DFT code, but for the crystal, the spin–orbit shifts and the glass's ε∞, which are VASP's.", "check_against_measurements": {"summary": "This method failed its check, against 20 barriers for holes by photoemission on MoS₂ and WS₂ of one or more layers. A change of insulator was 1.31 eV off (root mean square), where 0.5 was allowed and predicting no change gives 1.28. The values were 1.0 eV off, and the worst, one each of TiO₂ and ZnO, 2.5 eV. Three changes of channel on silica were 0.95 eV off, against 0.57. Six conduction edges by internal photoemission were from 0.4 eV too low to 1.4 eV too high. These figures are from before hydrogen was tethered to the anions in the melt. The channel's gap, which the barrier for electrons subtracts, is unchecked, as are the density, the permittivity and the bonds.", "properties": {}}, "caveats": ["The barriers rest on the dipoles of the film's faces, which the potential and the assumed amount of hydrogen set, and the standard errors leave that out. The potential feels no long-range field, and nothing keeps a film unpolarised. So a stack's barriers are for the film's middle, between faces whose own can differ by 2 eV. An insulator that is grown on a sheet may meet it quite differently, and its screening of the sheet's gap isn't included.", "A stack has a gap if r²SCAN gives it over 0.3 eV at its one k-point. The others are averaged in, and the mean is unsound if they are the majority.", "By our own rule, a cell is partly crystallised if its cations' strongest Bragg peak is over half a perfect crystal's. Glassy ones have 0.15 to 0.4 of it, and some lie between.", "The hybrid's gaps of these glasses can miss those of real films by about 2 eV either way. Silica's is 9.9 eV against a measured 8.9 (Afanas'ev and Stesmans, 2000).", "The quick quench leaves defects in some films, such as molecules of water, or silicon with under four anions."], "this_stack": {"electron_barrier_ev": 2.52, "hole_barrier_ev": 1.506, "r2scan_gap_at_one_k_point_ev": 1.928}, "mean_of_all_stacks": {"electron_barrier_ev": 2.535, "hole_barrier_ev": 1.491, "percent_with_a_gap": 100.0}, "partly_crystallised": false, "strongest_bragg_peak_of_the_cations": 0.406, "closest_pair_across_without_hydrogen": {"atoms": "Se–O", "angstrom": 3.06}, "hydrogens_on_no_anion": 0, "quench_ps": 15.0, "structure_from_learned_potential": {"lattice_angstrom": [[11.46, 0.0, 0.0], [-5.73, 9.924, 0.0], [0.0, 0.0, 23.612]], "sites_fractional": [["Mo", 0.1805, 0.7061, 0.0545], ["Se", 0.8468, 0.3712, 0.9842], ["Se", 0.8457, 0.3712, 0.1239], ["Mo", 0.3469, 0.0384, 0.0552], ["Se", 0.0144, 0.7084, 0.985], ["Se", 0.0129, 0.7048, 0.1246], ["Mo", 0.1792, 0.2047, 0.055], ["Se", 0.8458, 0.871, 0.9851], ["Se", 0.8451, 0.8716, 0.1245], ["Mo", 0.3457, 0.538, 0.0543], ["Se", 0.0141, 0.2047, 0.9839], ["Se", 0.0122, 0.2043, 0.1247], ["Mo", 0.5132, 0.8714, 0.054], ["Se", 0.1778, 0.5383, 0.9849], ["Se", 0.1789, 0.5378, 0.1245], ["Mo", 0.5138, 0.3713, 0.054], ["Se", 0.1813, 0.0393, 0.9857], ["Se", 0.1803, 0.0391, 0.1255], ["Mo", 0.6793, 0.704, 0.0541], ["Se", 0.3466, 0.3716, 0.9854], ["Se", 0.3472, 0.3721, 0.1245], ["Mo", 0.847, 0.0388, 0.0539], ["Se", 0.5124, 0.7039, 0.9842], ["Se", 0.5129, 0.7042, 0.124], ["Mo", 0.6796, 0.2044, 0.0537], ["Se", 0.347, 0.873, 0.9848], ["Se", 0.3475, 0.8714, 0.1248], ["Mo", 0.8465, 0.5381, 0.0538], ["Se", 0.5117, 0.203, 0.9842], ["Se", 0.514, 0.206, 0.1242], ["Mo", 0.0136, 0.8734, 0.0552], ["Se", 0.6802, 0.5376, 0.9835], ["Se", 0.6802, 0.5377, 0.1241], ["Mo", 0.0123, 0.3698, 0.0543], ["Se", 0.6795, 0.0378, 0.9834], ["Se", 0.6804, 0.0383, 0.1228], ["Lu", 0.8565, 0.2025, 0.3862], ["Zr", 0.2539, 0.8998, 0.3669], ["O", 0.1866, 0.4595, 0.6861], ["O", 0.9505, 0.4002, 0.642], ["O", 0.3744, 0.4358, 0.747], ["Lu", 0.1987, 0.5644, 0.3588], ["O", 0.3751, 0.3175, 0.3849], ["O", 0.1882, 0.6956, 0.5509], ["Lu", 0.6008, 0.2172, 0.3253], ["Lu", 0.788, 0.6444, 0.4965], ["Zr", 0.4401, 0.697, 0.4485], ["O", 0.5979, 0.2295, 0.4175], ["Lu", 0.554, 0.5223, 0.3663], ["Zr", 0.8131, 0.8521, 0.381], ["O", 0.2883, 0.7484, 0.3019], ["O", 0.7962, 0.9686, 0.8226], ["Zr", 0.5618, 0.0143, 0.7084], ["O", 0.6724, 0.7536, 0.3236], ["O", 0.0384, 0.6576, 0.6585], ["Lu", 0.0865, 0.7812, 0.8452], ["O", 0.5589, 0.8189, 0.7337], ["O", 0.5654, 0.3697, 0.7873], ["Lu", 0.0892, 0.9537, 0.4666], ["Lu", 0.1543, 0.5012, 0.5971], ["O", 0.0213, 0.9181, 0.8727], ["O", 0.9686, 0.5585, 0.8688], ["O", 0.3862, 0.2422, 0.5501], ["O", 0.1059, 0.3444, 0.3833], ["O", 0.7245, 0.2648, 0.59], ["O", 0.8297, 0.3312, 0.3282], ["Lu", 0.7326, 0.9221, 0.5099], ["O", 0.2291, 0.5875, 0.4481], ["Zr", 0.8165, 0.4727, 0.6258], ["O", 0.2326, 0.7245, 0.8703], ["Lu", 0.8427, 0.1689, 0.6242], ["O", 0.3134, 0.9662, 0.6032], ["Zr", 0.5085, 0.1759, 0.595], ["O", 0.9211, 0.0567, 0.367], ["O", 0.6768, 0.6211, 0.8241], ["O", 0.0162, 0.7451, 0.4902], ["O", 0.794, 0.7851, 0.7201], ["O", 0.0949, 0.9495, 0.3714], ["Lu", 0.489, 0.474, 0.5606], ["O", 0.9801, 0.6515, 0.7731], ["O", 0.3384, 0.1642, 0.7607], ["O", 0.7605, 0.1209, 0.472], ["O", 0.3602, 0.2503, 0.8643], ["O", 0.5985, 0.3878, 0.6166], ["Lu", 0.1738, 0.0852, 0.8211], ["O", 0.0501, 0.2072, 0.64], ["Lu", 0.4521, 0.4531, 0.8305], ["O", 0.2608, 0.3975, 0.5644], ["O", 0.5263, 0.5715, 0.6526], ["O", 0.849, 0.6874, 0.6172], ["Lu", 0.3929, 0.6197, 0.7041], ["O", 0.4995, 0.8516, 0.5108], ["Lu", 0.184, 0.1747, 0.5811], ["O", 0.3048, 0.0057, 0.4417], ["O", 0.6481, 0.0523, 0.3583], ["O", 0.8695, 0.8738, 0.4666], ["O", 0.7753, 0.1224, 0.7087], ["Zr", 0.1253, 0.5293, 0.8478], ["Lu", 0.3837, 0.8368, 0.8085], ["O", 0.2496, 0.4396, 0.8648], ["O", 0.8856, 0.4318, 0.4361], ["O", 0.3567, 0.6841, 0.6247], ["Zr", 0.4725, 0.1739, 0.8245], ["O", 0.5558, 0.0538, 0.7947], ["O", 0.5453, 0.8954, 0.2426], ["Lu", 0.2725, 0.0099, 0.6982], ["O", 0.616, 0.4313, 0.4935], ["Zr", 0.9598, 0.7616, 0.7083], ["O", 0.073, 0.1759, 0.7718], ["Lu", 0.5446, 0.0241, 0.4415], ["O", 0.359, 0.8858, 0.7214], ["O", 0.6556, 0.6975, 0.5423], ["O", 0.7854, 0.9653, 0.5956], ["O", 0.6381, 0.8334, 0.4226], ["O", 0.6266, 0.1463, 0.2389], ["O", 0.8739, 0.5199, 0.5398], ["O", 0.0487, 0.4163, 0.5185], ["O", 0.0757, 0.6519, 0.3835], ["O", 0.557, 0.996, 0.6211], ["O", 0.7669, 0.6427, 0.4033], ["O", 0.1645, 0.179, 0.4641], ["Lu", 0.7133, 0.7613, 0.6309], ["O", 0.9773, 0.3775, 0.7931], ["Lu", 0.8804, 0.1606, 0.7847], ["Lu", 0.4293, 0.233, 0.4589], ["O", 0.6771, 0.3059, 0.86], ["O", 0.3078, 0.9822, 0.8417], ["Zr", 0.3893, 0.8435, 0.5815], ["O", 0.5079, 0.1598, 0.6851], ["O", 0.0858, 0.979, 0.5521], ["O", 0.2279, 0.6198, 0.7738], ["O", 0.4239, 0.5245, 0.4755], ["O", 0.0796, 0.9159, 0.6594], ["O", 0.4949, 0.7191, 0.836], ["Zr", 0.1835, 0.2857, 0.7053], ["O", 0.298, 0.2272, 0.6604], ["Lu", 0.7808, 0.4969, 0.8085], ["Lu", 0.5073, 0.3655, 0.7011], ["Lu", 0.0375, 0.5185, 0.721], ["O", 0.4124, 0.6181, 0.3649], ["O", 0.7822, 0.4806, 0.7113], ["Zr", 0.6897, 0.7938, 0.7894], ["Lu", 0.1538, 0.1803, 0.3746], ["O", 0.106, 0.9067, 0.766], ["O", 0.6468, 0.4282, 0.3257], ["Lu", 0.7345, 0.3142, 0.4979], ["Lu", 0.8487, 0.5113, 0.3623], ["Lu", 0.0764, 0.8021, 0.5853], ["O", 0.5278, 0.1296, 0.5156], ["Zr", 0.0507, 0.5847, 0.479], ["O", 0.3877, 0.0454, 0.3249], ["O", 0.3937, 0.8354, 0.4008], ["Lu", 0.1993, 0.3874, 0.4751], ["Lu", 0.5315, 0.8382, 0.3288], ["H", 0.5946, 0.0441, 0.238], ["H", 0.7207, 0.1924, 0.2291], ["H", 0.2973, 0.7673, 0.262], ["H", 0.591, 0.8683, 0.2163], ["H", 0.7211, 0.2881, 0.8907], ["H", 0.2287, 0.381, 0.8972], ["H", 0.95, 0.9137, 0.8958], ["H", 0.4957, 0.7124, 0.8768]]}, "structure_after_r2scan": {"lattice_angstrom": [[11.46, 0.0, 0.0], [-5.73, 9.924, 0.0], [0.0, 0.0, 23.612]], "sites_fractional": [["Mo", 0.1849, 0.7157, 0.055], ["Se", 0.8507, 0.3804, 0.985], ["Se", 0.8508, 0.3816, 0.1258], ["Mo", 0.3516, 0.0483, 0.0561], ["Se", 0.0193, 0.7173, 0.9847], ["Se", 0.0181, 0.7152, 0.1254], ["Mo", 0.1856, 0.2151, 0.0553], ["Se", 0.8508, 0.8805, 0.9848], ["Se", 0.8505, 0.8813, 0.1255], ["Mo", 0.3502, 0.5475, 0.0554], ["Se", 0.0185, 0.2146, 0.9843], ["Se", 0.0174, 0.2137, 0.1253], ["Mo", 0.5176, 0.8814, 0.0552], ["Se", 0.1826, 0.5476, 0.9852], ["Se", 0.1837, 0.548, 0.1257], ["Mo", 0.5189, 0.3815, 0.0552], ["Se", 0.1865, 0.0489, 0.9854], ["Se", 0.1846, 0.0487, 0.1262], ["Mo", 0.6849, 0.714, 0.0549], ["Se", 0.3531, 0.3823, 0.9855], ["Se", 0.3521, 0.3816, 0.1257], ["Mo", 0.851, 0.0473, 0.0545], ["Se", 0.5172, 0.714, 0.9851], ["Se", 0.5183, 0.714, 0.1252], ["Mo", 0.684, 0.2143, 0.0556], ["Se", 0.3519, 0.8829, 0.985], ["Se", 0.3514, 0.881, 0.126], ["Mo", 0.852, 0.5483, 0.0546], ["Se", 0.5167, 0.2131, 0.9852], ["Se", 0.5183, 0.2157, 0.1262], ["Mo", 0.0183, 0.8826, 0.0554], ["Se", 0.6852, 0.5475, 0.984], ["Se", 0.6858, 0.5482, 0.1254], ["Mo", 0.0169, 0.3806, 0.0554], ["Se", 0.6839, 0.0481, 0.9843], ["Se", 0.6855, 0.0472, 0.1249], ["Lu", 0.8546, 0.2057, 0.3877], ["Zr", 0.2458, 0.8866, 0.3636], ["O", 0.1881, 0.459, 0.6852], ["O", 0.9492, 0.3978, 0.6413], ["O", 0.3761, 0.4349, 0.7457], ["Lu", 0.2108, 0.5705, 0.3583], ["O", 0.3688, 0.2993, 0.3876], ["O", 0.1877, 0.6915, 0.5511], ["Lu", 0.5913, 0.2129, 0.3273], ["Lu", 0.7912, 0.6468, 0.495], ["Zr", 0.4467, 0.6968, 0.4465], ["O", 0.586, 0.2177, 0.4186], ["Lu", 0.5466, 0.4945, 0.3889], ["Zr", 0.8449, 0.8594, 0.3782], ["O", 0.2422, 0.7364, 0.2988], ["O", 0.8048, 0.9642, 0.8224], ["Zr", 0.5588, 0.0127, 0.7085], ["O", 0.7247, 0.8124, 0.3145], ["O", 0.0333, 0.6526, 0.6587], ["Lu", 0.0848, 0.7824, 0.8447], ["O", 0.5524, 0.8161, 0.7362], ["O", 0.562, 0.3662, 0.7871], ["Lu", 0.0903, 0.9478, 0.4679], ["Lu", 0.1552, 0.5001, 0.596], ["O", 0.0227, 0.9213, 0.8778], ["O", 0.9664, 0.5583, 0.8698], ["O", 0.3879, 0.2414, 0.5506], ["O", 0.1164, 0.3501, 0.3821], ["O", 0.7223, 0.2597, 0.5893], ["O", 0.8199, 0.3236, 0.326], ["Lu", 0.7353, 0.9245, 0.5061], ["O", 0.2339, 0.5877, 0.4487], ["Zr", 0.8154, 0.4705, 0.6235], ["O", 0.2314, 0.7243, 0.8707], ["Lu", 0.8407, 0.1649, 0.6241], ["O", 0.3124, 0.9608, 0.6048], ["Zr", 0.5079, 0.1721, 0.5955], ["O", 0.9288, 0.067, 0.3742], ["O", 0.6759, 0.6191, 0.8228], ["O", 0.0173, 0.7408, 0.4924], ["O", 0.7893, 0.7828, 0.7186], ["O", 0.0732, 0.9322, 0.3712], ["Lu", 0.4888, 0.4728, 0.558], ["O", 0.9768, 0.6467, 0.7723], ["O", 0.3336, 0.1597, 0.7615], ["O", 0.7552, 0.1191, 0.4723], ["O", 0.358, 0.2501, 0.8648], ["O", 0.6004, 0.3877, 0.6121], ["Lu", 0.1715, 0.0856, 0.8214], ["O", 0.0499, 0.2064, 0.6394], ["Lu", 0.449, 0.4504, 0.8295], ["O", 0.2654, 0.4006, 0.5632], ["O", 0.528, 0.5696, 0.6511], ["O", 0.849, 0.6845, 0.6147], ["Lu", 0.3955, 0.6179, 0.7019], ["O", 0.4998, 0.8495, 0.5087], ["Lu", 0.185, 0.1767, 0.5798], ["O", 0.2974, 0.9896, 0.4405], ["O", 0.6493, 0.053, 0.3597], ["O", 0.8746, 0.8742, 0.4682], ["O", 0.7731, 0.1168, 0.7089], ["Zr", 0.1228, 0.5297, 0.8475], ["Lu", 0.3838, 0.8327, 0.8084], ["O", 0.2442, 0.4377, 0.865], ["O", 0.8831, 0.4181, 0.4341], ["O", 0.3598, 0.6841, 0.6234], ["Zr", 0.4695, 0.1702, 0.8237], ["O", 0.5556, 0.0528, 0.7955], ["O", 0.5135, 0.8814, 0.2474], ["Lu", 0.2692, 0.0074, 0.6984], ["O", 0.607, 0.4349, 0.4805], ["Zr", 0.9553, 0.7576, 0.7079], ["O", 0.0732, 0.1781, 0.7717], ["Lu", 0.5354, 0.0151, 0.4407], ["O", 0.3567, 0.8863, 0.7228], ["O", 0.652, 0.6931, 0.5402], ["O", 0.7855, 0.9638, 0.5928], ["O", 0.6426, 0.8241, 0.4213], ["O", 0.6213, 0.1399, 0.2403], ["O", 0.8627, 0.5103, 0.5365], ["O", 0.0498, 0.414, 0.5178], ["O", 0.0755, 0.6449, 0.3877], ["O", 0.5558, 0.9921, 0.6221], ["O", 0.7807, 0.6482, 0.4019], ["O", 0.1672, 0.1763, 0.4655], ["Lu", 0.7151, 0.7595, 0.6276], ["O", 0.9712, 0.3757, 0.7929], ["Lu", 0.8784, 0.1583, 0.7849], ["Lu", 0.4135, 0.212, 0.4611], ["O", 0.6728, 0.3029, 0.8607], ["O", 0.3048, 0.9806, 0.8426], ["Zr", 0.3899, 0.8418, 0.5798], ["O", 0.5079, 0.1598, 0.6854], ["O", 0.0954, 0.9798, 0.5529], ["O", 0.2267, 0.6181, 0.7739], ["O", 0.4243, 0.5187, 0.4711], ["O", 0.0758, 0.9117, 0.6601], ["O", 0.4957, 0.718, 0.8379], ["Zr", 0.1843, 0.2844, 0.7044], ["O", 0.2993, 0.2267, 0.6598], ["Lu", 0.7776, 0.4918, 0.8074], ["Lu", 0.5153, 0.371, 0.699], ["Lu", 0.0386, 0.5158, 0.7202], ["O", 0.4265, 0.619, 0.3631], ["O", 0.7693, 0.4777, 0.7089], ["Zr", 0.6875, 0.7906, 0.7886], ["Lu", 0.1504, 0.1788, 0.375], ["O", 0.0987, 0.9039, 0.7671], ["O", 0.6409, 0.4213, 0.3343], ["Lu", 0.7284, 0.3067, 0.4958], ["Lu", 0.8492, 0.5067, 0.3611], ["Lu", 0.0797, 0.8, 0.586], ["O", 0.5198, 0.1191, 0.5167], ["Zr", 0.0498, 0.5796, 0.4776], ["O", 0.3784, 0.0384, 0.3246], ["O", 0.3936, 0.8262, 0.3956], ["Lu", 0.2009, 0.3874, 0.474], ["Lu", 0.5638, 0.8467, 0.3311], ["H", 0.5824, 0.0376, 0.2407], ["H", 0.718, 0.1806, 0.2409], ["H", 0.3122, 0.7774, 0.2698], ["H", 0.5495, 0.8487, 0.2185], ["H", 0.7194, 0.2814, 0.889], ["H", 0.2192, 0.3696, 0.8939], ["H", 0.9351, 0.9137, 0.8726], ["H", 0.4989, 0.712, 0.8788]]}, "definitions": "The barrier for holes is the channel's valence edge less the insulator's, and that for electrons is the insulator's conduction edge less the channel's. By our own rule, the glass's valence edge passes over one filled level for every 20 anions, which in oxides usually puts it 0.2 to 0.7 eV under the highest, and with nitrogen can put it further. Its conduction edge passes over up to as many empty levels that are spread over fewer than ten atoms.", "run_times": ["r²SCAN and HSE06 on the channel in our DFT code, 2 runs (3 to 12 atoms): 10 to 58 s each on 16 vCPUs (AMD EPYC).", "melt, quench and vibrations of the glass with PET-MAD, 6 runs (98 atoms): 1,719 to 1,880 s each on 4 vCPUs (AMD EPYC).", "r²SCAN relaxation of the glass in our DFT code, 6 runs (98 atoms): 248 to 1,108 s each on 16 vCPUs (AMD EPYC, Intel Xeon).", "levels of the glass in our DFT code, once with HSE06 and twice with dielectric-dependent PBE0, 6 runs (98 atoms): 368 to 1,515 s each on 16 vCPUs (AMD EPYC, Intel Xeon).", "melt and quench of the film with PET-MAD, 16 runs (126 atoms): 690 to 2,438 s each on 4 vCPUs (AMD EPYC, Intel Xeon).", "relaxation of the sheet on the film with PET-MAD and D3, 16 runs (162 atoms): 338 to 727 s each on 4 vCPUs (AMD EPYC).", "r²SCAN+rVV10 relaxation of the stack in our DFT code, 16 runs (162 atoms): 112 to 568 s each on 16 vCPUs (AMD EPYC, Intel Xeon)."]}